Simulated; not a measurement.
{"formula": "Ca2SnS4", "space_group": "Pbam", "property": "band gap under pressure", "method": {"name": "r²SCAN, from cells of slightly less and more volume with the shape and atoms relaxed, at 0 K", "program": "dft", "known_error": "In our tests of r²SCAN on nine mostly stiff crystals without moments, the gap's dE/d ln V was on average 1.0 eV from the measured one and its dE/dP 7 meV per GPa, though a soft crystal's error per GPa can be many times that."}, "notes": ["The slopes leave out spin–orbit coupling, which can change them.", "The remaining notes are on the crystal's structure and ground state.", "The gap in r²SCAN is typically 20 to 30% too narrow, by our tests."], "caution": "Some of these results are doubtful; see the notes after them.", "structure": {"cell": {"a": 7.079, "b": 11.453, "c": 3.948}, "sites": [["Ca", "4g", 0.0929, 0.3155, 0], ["Sn", "2b", 0, 0, 0.5], ["S", "4g", 0.2353, 0.0509, 0], ["S", "4h", 0.1254, 0.7971, 0.5]], "relaxed_in": "r²SCAN", "starting_structure": "a calculated one from the Alexandria database"}, "values": {"gap_slope_with_pressure_meV_per_GPa": -18.6, "gap_slope_with_log_volume_eV": 1.13, "least_direct_gap_slope_with_log_volume_eV": 0.96, "hydrostatic_bulk_modulus_GPa": 60.6}, "ground_state": {"method": "r²SCAN", "program": "dft", "energy_above_hull_meV_per_atom": 20, "band_gap_eV": 1.14, "band_gap_with_spin_orbit_eV": 1.13, "magnetic_order": "none"}, "notes_on_the_results": {"notes": ["With 2% less and more volume (steps of 0.02 in ln V), and the shape and atoms relaxed, the pressure changes by +1.27 and −1.16 GPa, which is a bulk modulus of 60.6 GPa. Each 1% of volume changes a by 0.31%, b by 0.40% and c by 0.28%.", "The r²SCAN gap changes by −23 meV when squeezed and by +22 meV when stretched, so dE/d ln V is 1.13 eV and dE/dP is −18.6 meV per GPa.", "The least direct gap changes by −19 meV when squeezed and by +20 meV when stretched, so its dE/d ln V is 0.96 eV and its dE/dP is −15.9 meV per GPa.", "A slope of under 1 eV in the volume is within the method's error, so even its sign is unsure.", "The remaining notes are on the crystal's structure and ground state.", "Another structure of this formula, one from the Materials Project in space group Pnma, lies 19 meV per atom below the crystal."]}, "run_times": {"this_property": ["r²SCAN relaxation in a fixed cell, 6 runs (14 atoms, 120 k-points): from 8 s (3 steps) to 20 s (1 step) on 16 vCPUs, summing to 85 s.", "r²SCAN single point with band energies, 3 runs (14 atoms, 30 k-points, bands at 39 k-points): 25 to 27 s each on 4 vCPUs (Intel Xeon), summing to 77 s.", "Together these used 28 vCPU-minutes."]}}